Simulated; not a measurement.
{"formula": "Co2Pd", "space_group": "I4/mmm", "property": "Bader charges", "method": {"name": "r²SCAN, with Bader's analysis of the density", "program": "our DFT code", "known_error": "In our tests on over 100 crystals, our DFT code's and VASP's mean charges of an element differed by 0.01 e in the median, and by about 0.3 e at most, in perchlorates, where our DFT code's match a calculation with all the electrons."}, "notes": ["A Bader charge is not an oxidation state: in a salt it's usually smaller, and in an alloy it also counts how the atoms share the space.", "Our own script averages the atoms' charges, and gives any maximum of the density on a bond between two like atoms of a non-metal or metalloid to those atoms.", "Electrons between the atoms, as in an electride, count as an atom's unless the density has a maximum there.", "The remaining notes are on the crystal's structure and ground state.", "r²SCAN puts the magnetic metals Cr, Fe and Co too low in energy beside many of their compounds, so one that has been made can seem unstable, most of all where that element is among its competing phases.", "r²SCAN can give a metal moments that are too large, or that the real one lacks, and can choose the wrong order."], "caution": "The crystal's structure or ground state is in some doubt; see the notes after the results.", "structure": {"cell": {"a": 2.926, "c": 8.814}, "sites": [["Co", "4e", 0, 0, 0.3153], ["Pd", "2a", 0, 0, 0]], "relaxed_in": "r²SCAN", "starting_structure": "a calculated one from the Alexandria database"}, "values": {"mean_charges_e": {"Co": 0.23, "Pd": -0.46}, "mean_basin_volumes_Å3": {"Co": 10.9, "Pd": 15.9}}, "ground_state": {"method": "r²SCAN", "program": "our DFT code", "energy_above_hull_meV_per_atom": 54, "magnetic_order": "ferromagnetic"}, "notes_on_the_results": {"notes": ["The remaining notes are on the crystal's structure and ground state.", "The crystal's relaxation moved far from the starting structure.", "The crystal's relaxation began in space group Immm with 3 atoms in the primitive cell, and ended within 0.03 Å of the higher symmetry of space group I4/mmm."]}, "run_times": {"this_property": ["Our DFT code, r²SCAN single point with Bader charges (3 atoms, 6,561 k-points, spin-polarised): 78 s on 4 vCPUs (AMD EPYC)."]}}